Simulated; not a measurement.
{"what": "The passage of one Re atom through graphene with a six-atom hole (one ring).", "series": ["Metals through graphene with a six-atom hole (one ring) (the metal changes)", "Re through openings in graphene (the opening changes)", "Re through sheets with a six-atom hole (one ring) (the sheet changes)"], "method": "Plane-wave PAW DFT in our DFT code, with a smooth cutoff about 420 eV, Gaussian smearing of 0.05 eV, a dipole correction and a search for lower electronic states at each minimum and top. Structures, and every value that names no other method, are from r²SCAN+rVV10 on a shifted 2×2 k-mesh, at its own lattice constant. The values of HSE06+rVV10, rev-vdW-DF2, RPBE are single points at those structures, and not their own minima or saddles. HSE06's rVV10 has our DFT code's own fitted damping. RPBE has no dispersion. Each value under energies includes the change that r²SCAN+rVV10 gave on a shifted 4×4 k-mesh. The periodic cell is neutral, with one guest, and the sheet free-standing, with no substrate, metal film or field. Energies are static, with no zero-point or thermal terms, and with collinear spin and no spin–orbit coupling.", "search": "The learned potential PET-MAD-S 1.6 proposed the structures: it dropped the atom on up to ten spots of each face (or of one, where they're alike) and put it at 16 random places in the sheet, all within 3.4 Å of the defect's middle. The minima and tops given here were then relaxed in r²SCAN+rVV10, with every atom free and the cell fixed, the tops by a climbing elastic band. The atom was also dropped into the widest channel in r²SCAN+rVV10 itself. The path is the lowest over all those hops, which may be joined through copies by symmetry. Hops that looked far lower than the highest weren't climbed. No path was tried on which the atom stays behind in place of one of the sheet's, so a lower route may exist.", "lab_check": "The barriers are unchecked, as we found no measured one for a metal's passage through a known opening. Against related measurements, mostly on supported sheets or bulk crystals, r²SCAN+rVV10 missed two of our marks. Taking a top under the free atom's energy plus 0.3 eV as passable, it gave 4 of 5 reported outcomes (3 of them inferred with DFT's help), but not the only one that was blocked, Au at bilayer silica. For K on graphene it gave a binding 46% (0.46 eV) stronger, and a height just over 7% lower, than those on graphite, against marks of 25% and 7%. It met our marks on 6 bond lengths in graphene's holes (1.2% off on average; 4 are EXAFS fits of N-doped carbon powders) and on adatoms' sites and magnetism (5 of 6 right, but not Co's site).", "known_errors": "The search can miss a lower path or minimum. A second one, with other random starts and twice the effort, moved 5 of 58 random cases' barriers by over 0.1 eV: one down by 0.4 eV (53%), and four up by 8 to 14%. Another learned potential led DFT to a barrier over 0.1 eV lower in 2 of 27 (by 4 to 5%), and to such a deeper minimum in 1 of 28 (by 7% of its binding). Cells about twice as large moved 10 barriers by 0.05 eV on average (1.5% of their mean, but 45% of the smallest), and their binding energies by up to 7%, though the cases that depend most on the k-mesh weren't among them. In 4 cases VASP, on the same structures, differed by up to 0.02 eV in the barrier (at most 8%) and up to 0.13 eV in the binding energy (29% of that one).", "definitions": "A minimum counts if the guest has pulled none of the sheet's atoms from its place and lies within 4.2 Å of the defect's axis, or else only where no other was found. A landing is the lowest such one that an atom dropped from that side relaxed into, which can lie within the sheet, or at which the proposed paths stopped at over 0.5 Å from the middle on that side, if the way from there has the same top. A barrier is the path's top over that landing, so it leaves out the energy to get away again afterwards. The binding energy is the free atom's and the empty sheet's, less that of the deepest minimum that counts, which needn't lie on the path. A height is over the sheet's middle plane, as that lies about the atom. The solid metal is hcp Re.", "empty_sheet": {"cell": "C66", "unstrained_lattice_constant_A": 2.455, "faces_are_alike": true, "widest_straight_channel_radius_to_the_nuclei_A": 2.92, "buckling_A": 0.0, "cell_moment_muB": {"r²SCAN+rVV10": 0.0, "HSE06+rVV10": 0.0, "rev-vdW-DF2": 0.0, "RPBE": 0.0}, "work_function_of_the_upper_face_eV": 4.36, "about": "This is the lowest form that was found from starts near the plain cut. One whose atoms have hopped to other sites could be lower.", "largest_move_as_the_opening_relaxed_A": 0.09}, "free_atom_moment_muB": {"r²SCAN+rVV10": 5.0, "HSE06+rVV10": 5.0, "rev-vdW-DF2": 5.0, "RPBE": 5.0}, "outcome": "From above the atom relaxes as far as it does from below, so no barrier was found on the way in. What holds it back is the depth of its minimum. In r²SCAN+rVV10 the opening holds the atom 8.1 eV more tightly than the perfect sheet does, so getting away costs more than passing.", "energies": {"barrier_from_above_eV": {"r²SCAN+rVV10": 0.0}, "binding_energy_eV": {"r²SCAN+rVV10": 8.29, "HSE06+rVV10": 8.24, "rev-vdW-DF2": 9.14, "RPBE": 8.41}, "deepest_minimum_over_the_solid_metal_eV": {"r²SCAN+rVV10": -0.33}, "deepest_minimum_over_an_adatom_on_the_perfect_sheet_eV": {"r²SCAN+rVV10": -8.12, "HSE06+rVV10": -8.23, "rev-vdW-DF2": -9.09, "RPBE": -8.96}}, "agreement": {"binding_energy": "The 4 functionals span 0.90 eV (11% of r²SCAN+rVV10's value), and agree on the sign."}, "landing_from_above": {"height_A": -0.0, "nearest_neighbours_A": {"C": [2.14, 2.15]}, "guest_hirshfeld_moment_muB": 3.36, "guest_bader_charge_e": 1.17, "largest_move_of_a_sheet_atom_A": 0.21, "cell_moment_muB": {"r²SCAN+rVV10": 1.0, "HSE06+rVV10": 1.0, "rev-vdW-DF2": 1.0, "RPBE": 1.0}, "about_the_moments": "On the finer k-mesh r²SCAN+rVV10 gives the cell 1.49 μB, so these moments, and the splitting of any levels, come partly from the coarser one.", "work_function_of_the_upper_face_eV": 4.97}, "structures": {"about": "Cartesian positions in Å, from r²SCAN+rVV10, of the guest and of 24 of the sheet's atoms about its way.", "cell": [[14.728, 0.0, 0.0], [-7.364, 12.755, 0.0], [0.0, 0.0, 14.0]], "empty": ["C -1.22 3.55 0.00", "C 0.00 2.92 0.00", "C -1.23 4.97 0.00", "C 2.46 -2.83 0.00", "C 2.53 -1.46 0.00", "C 2.53 1.46 0.00", "C 3.68 0.71 0.00", "C 1.22 3.55 0.00", "C 2.46 2.83 0.00", "C 3.68 -0.71 0.00", "C -3.69 -3.55 0.00", "C -4.92 -1.42 0.00", "C -4.92 1.42 0.00", "C -3.68 0.71 0.00", "C -1.23 -4.97 0.00", "C -2.46 -2.83 0.00", "C -1.22 -3.55 0.00", "C -3.68 -0.71 0.00", "C -2.53 -1.46 0.00", "C -2.53 1.46 0.00", "C -3.69 3.55 0.00", "C -2.46 2.83 0.00", "C 0.00 -2.92 0.00", "C 1.22 -3.55 0.00"], "landing_from_above": ["Re -0.75 0.01 0.00", "C -1.20 3.47 0.00", "C -0.02 2.71 0.00", "C -1.22 4.91 0.00", "C 2.45 -2.81 0.00", "C 2.50 -1.44 0.01", "C 2.50 1.43 0.00", "C 3.67 0.72 0.01", "C 1.18 3.48 0.00", "C 2.45 2.81 0.00", "C 3.67 -0.72 0.01", "C -3.67 -3.51 0.00", "C -4.91 -1.42 0.00", "C -4.91 1.42 0.01", "C -3.69 0.71 0.00", "C -1.22 -4.91 -0.01", "C -2.44 -2.76 0.00", "C -1.20 -3.47 -0.01", "C -3.69 -0.71 0.00", "C -2.42 -1.33 0.00", "C -2.42 1.34 0.00", "C -3.67 3.51 0.00", "C -2.45 2.77 0.00", "C -0.01 -2.71 0.00", "C 1.19 -3.48 0.00"]}, "run_times": ["relaxation with r²SCAN+rVV10 in our DFT code (2 atoms): 4 s on 8 vCPUs (AMD EPYC).", "starting structures, relaxed by the learned potential PET-MAD-S 1.6 (66 atoms): 50 s on 4 vCPUs (AMD EPYC).", "r²SCAN+rVV10 relaxations in our DFT code, with searches for lower electronic states, 23 runs (66 to 67 atoms): 136 to 668 s each on 16 vCPUs (AMD EPYC, AMD EPYC 9755, Intel Xeon).", "a search for resting places and paths, by the learned potential PET-MAD-S 1.6 (67 atoms): 71 s on 8 vCPUs (Intel Xeon).", "single points in our DFT code, with searches for lower electronic states, by r²SCAN+rVV10, rev-vdW-DF2, RPBE, 3 runs (1 to 67 atoms): 47 to 1,147 s each on 16 vCPUs (AMD EPYC, Intel Xeon).", "HSE06+rVV10 single point in our DFT code, started from r²SCAN+rVV10's, with searches for lower electronic states (67 atoms): 34 s on one H100.", "HSE06+rVV10 single point in our DFT code, started from r²SCAN+rVV10's, with searches for lower electronic states, 2 runs (1 to 66 atoms): 14 to 21 s each on one H200.", "r²SCAN+rVV10 relaxation of the solid metal in our DFT code (2 atoms): 32 s on 8 vCPUs (AMD EPYC)."]}